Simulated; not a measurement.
{"formula": "RbCaFe2I8", "space_group": "P1", "property": "magnetic ground state among collinear orders", "method": {"name": "r²SCAN+U+rVV10 (U = 2.5 eV on Fe)", "program": "dft", "known_error": "On oxides and halides with a U in our tests, it told rightly whether a magnet has a net moment or is an antiferromagnet in 158 of 184, missed measured ordered moments by 0.3 μB on average, and gave an order to 10 of 11 that really have none. Its competing phases and elements may have used any of our builds. Put on one zero, their energies agreed within 0.13 meV per atom in nine of ten, but about one magnetic run in fifty ended in another state."}, "notes": ["The moments are spins alone, and a site's is that within a sphere whose radius is about 0.4 of its atom's shortest bond.", "A label such as Fe2 counts that element's sites, in the structure's order.", "The values with spin–orbit coupling rest on a further run, with no atom moved and the spins started along c. All the others leave it out.", "In our tests on five chlorides and bromides, the gap in r²SCAN with a U was up to 1.5 eV too narrow.", "With spin–orbit coupling a gap in r²SCAN+U+rVV10 is usually too narrow, so it needn't be nearer the real one than the gap without.", "With a U, an order of the d orbitals can distort a crystal far more than it really does."], "caution": "Some of these results are doubtful; see the notes after them.", "values": {"magnetic_order": "antiferromagnetic", "kind_of_order_is_decided_in_this_method": true, "net_moment_μB_per_formula_unit": 0.0, "site_moments_μB": {"Fe2": [3.57, -3.57], "Fe1": [3.81, -3.81], "I5": [0.03, -0.03], "I2": [0.15, -0.15], "I4": [0.1, -0.1], "I8": [0.1, -0.1], "I6": [0.1, -0.1]}, "with_spin_orbit": {"sizes_of_spin_moments_μB": {"Fe": {"from": 3.56, "to": 3.79}, "I": {"from": 0.02, "to": 0.15}}}, "without_it_on_the_same_k_points": {"sizes_of_spin_moments_μB": {"Fe": {"from": 3.57, "to": 3.81}, "I": {"from": 0.02, "to": 0.15}}}, "list_of_orders": [{"order": "the ground state's order (spins opposed in all of the Fe1–Fe2 pairs at 6.62 Å, none at 6.69 Å, all at 6.77 Å and 2/3 at 6.82 Å)", "energy_meV_per_magnetic_atom": -5.1}, {"order": "spins opposed in all of the Fe1–Fe2 pairs at 6.62 Å, none at 6.69 Å, all at 6.77 Å and 1/3 at 6.82 Å", "energy_meV_per_magnetic_atom": -4.8}, {"order": "spins opposed in none of the Fe1–Fe2 pairs at 6.62 Å, all at 6.69 Å, all at 6.77 Å and 2/3 at 6.82 Å", "energy_meV_per_magnetic_atom": -4.6}, {"order": "spins opposed in none of the Fe1–Fe2 pairs at 6.62 Å, all at 6.69 Å, all at 6.77 Å and 1/3 at 6.82 Å", "energy_meV_per_magnetic_atom": -4.6}, {"order": "parallel spins", "energy_meV_per_magnetic_atom": 0}]}, "structure": {"cell": {"a": 7.32, "b": 7.355, "c": 10.516, "alpha": 90.29, "beta": 90.39, "gamma": 119.6}, "sites": [["Rb", "1a", 0, 0, 0], ["Ca", "1a", 0.9852, 0.9823, 0.5415], ["Fe", "1a", 0.3146, 0.6458, 0.279], ["Fe", "1a", 0.6565, 0.3197, 0.7866], ["I", "1a", 0.007, 0.3343, 0.706], ["I", "1a", 0.3134, 0.6429, 0.0393], ["I", "1a", 0.3194, 0.968, 0.7068], ["I", "1a", 0.3236, 0.3161, 0.3535], ["I", "1a", 0.6441, 0.3012, 0.0339], ["I", "1a", 0.6436, 0.9847, 0.3547], ["I", "1a", 0.6454, 0.6583, 0.711], ["I", "1a", 0.9749, 0.6391, 0.3515]], "relaxed_in": "r²SCAN+U+rVV10 (U = 2.5 eV on Fe)", "starting_structure": "a calculated one from the Alexandria database"}, "ground_state": {"method": "r²SCAN+U+rVV10", "program": "dft", "energy_above_hull_meV_per_atom": 79}, "notes_on_the_results": {"notes": ["By their coarse meshes of k-points, the list's energies can be several meV off.", "The crystal's relaxation began in space group P-3 with 12 atoms in the primitive cell, and didn't keep that symmetry.", "Spins are opposed in all of the Fe1–Fe2 pairs at 6.62 Å and in none at 6.69 Å. The spins form alternating (110) layers, 3.7 Å apart. With its spins parallel, the net moment is 9.00 μB per formula unit, which counts the spin outside the spheres too.", "This is the lowest state found from 17 collinear starts. The list's distances and energies, per Fe, are from rougher runs with fewer k-points, on the structure relaxed from parallel spins. With the full k-points, and relaxed only where that promised a gain, this state lies 5.0 meV per Fe below parallel spins. Relaxing this order promised next to no gain, so its structure is the one to which the parallel start relaxed. The list leaves out further states, from −4.4 up.", "The electrons with a U may settle in several states, and this is the lowest that a search found in this cell. The orbitals with a U have less symmetry than the starting structure, and the atoms were free to follow. A run that starts from free atoms' orbitals, with high parallel spins, ends instead in a metal. That lies 46 meV per atom above the lowest state that a search of the orbitals finds, with both on a starting guess that a learned potential had relaxed and DFT hadn't.", "The ground state's band edges weren't searched for again with spin–orbit coupling, so its gap with that may be too wide."]}}